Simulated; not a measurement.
{"formula": "ZrPd5As", "space_group": "P4/mmm", "property": "relaxed structure and formation energy", "method": {"name": "r²SCAN", "program": "dft", "known_error": "On alloys and other crystals with few anions or none in our tests, it missed measured formation enthalpies by 0.05 eV per atom and volumes by 1.5% on average. Its competing phases and elements may have used one too. Put on one zero, their energies agreed within 0.13 meV per atom in nine of ten, but about one magnetic run in fifty ended in another state."}, "notes": ["A learned potential took the relaxation's first steps, and DFT finished it. No distortion of lower symmetry was looked for, except any that an order of spins or orbitals brings, so the crystal may be unstable against one.", "The hull is built from a list of measured and predicted phases of these elements, in the same method. Most of those were relaxed by a learned potential and then loosely by DFT, which in a few left the potential's cell as it was.", "In our tests the cohesive energies of 22 transition metals missed by 0.4 eV per atom on average, and a compound carries its elements' errors in proportion.", "The states at the Fermi level are averaged over about 0.1 eV.", "A label such as Pd1 counts that element's sites, in the structure's order.", "Our list of phases has no other structure of this formula, so none was compared."], "structure": {"cell": {"a": 4.03, "c": 7.048}, "sites": [["Zr", "1a", 0, 0, 0], ["Pd", "1c", 0.5, 0.5, 0], ["Pd", "4i", 0, 0.5, 0.2822], ["As", "1d", 0.5, 0.5, 0.5]], "relaxed_in": "r²SCAN", "before_relaxation": {"source": "a calculated one from the Alexandria database", "space_group": "P4/mmm", "cell": {"a": 4.075, "c": 7.082}, "sites": [["Zr", "1a", 0, 0, 0], ["Pd", "1c", 0.5, 0.5, 0], ["Pd", "4i", 0, 0.5, 0.2827], ["As", "1d", 0.5, 0.5, 0.5]]}}, "values": {"formation_energy_eV_per_atom": -0.662, "energy_above_hull_meV_per_atom": 0, "cohesive_energy_eV_per_atom": 4.81, "band_gap_eV": 0.0, "states_at_fermi_level_per_eV_per_atom": 0.37, "unenhanced_sommerfeld_coefficient_mJ_per_K2_per_mol_of_atoms": 0.87, "density_g_per_cm3": 10.13, "volume_Å3_per_atom": 16.35, "magnetic_order": "none", "dimensions_of_bonding": 3, "is_polar": false, "nearest_neighbours_Å": {"Pd–As": 2.53, "Pd–Pd": 2.83, "Zr–Pd": 2.83}, "neighbours": {"Zr": "12 Pd (8 at 2.83 and 4 at 2.85 Å) [cuboctahedron]", "Pd1": "8 Pd at 2.83 Å and 4 Zr at 2.85 Å [cuboctahedron]", "Pd2": "2 As at 2.53 Å (105° apart), 2 Zr at 2.83 Å and 7 Pd (2 at 2.83, 4 at 2.85 and 1 at 3.07 Å)", "As": "8 Pd at 2.53 Å [AsPd₈ cube]"}, "lowest_mixture_of_other_formulas": [{"formula": "ZrPd3", "space_group": "P6_3/mmc", "share_of_atoms": 0.511, "formation_energy_eV_per_atom": -0.847, "structure_is_from": "the Materials Project"}, {"formula": "Pd5As2", "space_group": "P6_3", "share_of_atoms": 0.425, "formation_energy_eV_per_atom": -0.376, "structure_is_by_analogy": true}, {"formula": "Zr5Pd9As7", "space_group": "Amm2", "share_of_atoms": 0.064, "formation_energy_eV_per_atom": -0.862, "structure_is_by_analogy": true}], "energy_above_that_mixture_meV_per_atom": -14}, "notes_on_the_results": {"notes": ["The formation energy is relative to ω-Zr (lower in r²SCAN than its usual form), fcc Pd (ferromagnetic in r²SCAN, unlike the real metal; the moments lower it by about 10 meV per atom) and black As (not its usual form).", "The relaxed crystal is itself among the listed phases, one from Alexandria.", "No lower state came from starting with parallel spins."]}, "run_times": {"relaxation_and_ground_state": ["The learned potential PET-MAD, first guess at the structure, which DFT may not use (7 atoms): 16 s on 4 vCPUs (AMD EPYC).", "r²SCAN single point, 5 runs (7 atoms): from 6 s (294 k-points, light settings) to 14 s (720 k-points) on 4 vCPUs (AMD EPYC), summing to 50 s.", "r²SCAN relaxation (7 atoms, 384 k-points, 5 steps): 19 s on 4 vCPUs (AMD EPYC).", "r²SCAN single point with band energies (7 atoms, 384 k-points, bands at 175 k-points): 19 s on 4 vCPUs (AMD EPYC).", "Together these used 6.9 vCPU-minutes."]}}